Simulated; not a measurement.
{"step": "Sc(CH3NCH2)* → Sc* + CH3NCH2*", "face": "Al₃Sc(111)", "about": "Part of a network of reactions for the thermal atomic layer deposition of Al3Sc on itself. The slab was cut from the crystal at rev-vdW-DF2's lattice (a = 4.094 Å), and is 7.3 Å thick, with its lowest 50% of atoms held and Al and Sc outermost. In rev-vdW-DF2 it had the lowest surface energy of 9 endings of 5 low-index faces that aren't polar, each in its smallest cell, at chemical potentials midway between those of the film's equilibria with its two neighbouring solids. In rev-vdW-DF2's tests of this slab with Cl, CO and an adatom, a finer k-mesh than the energies' moved an energy of adsorption by up to 0.03 eV (2.3%), a wider cell (where the site was the same) by 0.04 eV (2.8%), and more held layers by 0.11 eV (7.6%), where the percentages are of those energies' mean size.", "method": "Plane-wave PAW DFT in our DFT code. rev-vdW-DF2 made the structures and vibrations, from starts that learned potentials proposed, and r²SCAN+rVV10, optB88-vdW and RPBE are single points on those structures. optB88-vdW is close kin to rev-vdW-DF2, so their agreement shows little, and RPBE has no dispersion, so it binds large fragments too weakly. A star marks what is adsorbed. Each fragment is alone in its cell on a clean face, where a film that grows is crowded and rough. Energies are electronic, with no zero-point energy unless they say so. The slab is Al48Sc16, with its lowest 32 atoms held, in a cell of 1.16 nm² by 25 Å, with a dipole correction. Its k-mesh is 2×2 shifted for structures and 3×3 shifted for energies, which are extrapolated from a Gaussian smearing of 0.2 eV. Each energy had a search for lower electronic states. rev-vdW-DF2's also tested for a magnet, and the other methods have spin only where it found one. Wavenumbers are with the slab held still, so by the reduced mass the stretch of a bond to one of its atoms is too low, by up to about half where that atom is much the lighter. Reactants and products are each at their lowest found, and apart, from runs that aren't among those timed here. Atoms count as bonded within 1.22 times the sum of their covalent radii plus 0.1 Å, and hollows of different stacking aren't told apart.", "search": "The learned potential PET-MAD began 18 scans and 40 guesses with the bonds half made, and refined the lowest, which it also tried at 24 other places. Another learned potential climbed from 32 copies of the lowest tops. DFT tried 3 of the lowest paths, and a lower one may exist. Moves between sites and conformers are taken to be faster than the step. One calculator jumped between all these structures, which is the likely cause of any warning on its trajectory's energy.", "known_errors": ["Against 15 barriers of small molecules on Ru, Rh, Ir and NiAl, derived from measurements (three are those of functionals that match molecular beams, one of them RPBE), the mean absolute error was 0.41 eV (46% of the mean size) in rev-vdW-DF2, 0.50 (55%) in r²SCAN+rVV10, 0.35 (39%) in optB88-vdW and 0.16 (18%) in RPBE. On average rev-vdW-DF2 put the 7 from the gas 0.56 eV (77%) too low, the 5 splittings on the surface 0.29 eV (31%) too low and the 3 recombinations 0.28 eV (22%) too high. In rev-vdW-DF2, 29 differences between them of over 0.2 eV (0.87 on average) were 58% off, and 86% had the right sign. So rev-vdW-DF2 missed our pass mark (0.2 eV and 25%, with differences under 50% off and 85% right in sign). RPBE met it. Trends between faces are barely tested. No measured case had a halogen, a precursor or a large ligand, or was on Mo or a silicide.", "In all 26 whole reactions that were checked against tabulated enthalpies (of metal halides, carbonyls and RuO₄), all four methods put the way from the gaseous precursor to the film too far uphill, by a mean 1.6 to 1.9 eV a molecule (47% to 57% of the mean size). Their spread doesn't show this error, and how it's shared among the steps is unknown.", "A random 162 steps were searched again on PET-MAD alone, about three times as hard and from another seed. In rev-vdW-DF2 its top was over 0.1 eV lower (about 14% of a typical barrier) in 24, and that much higher in 11. Only 10 of the lower ones were converged saddles that lead to the products, and those were at most 0.5 eV lower.", "As a test of the program alone, VASP made r²SCAN+rVV10 single points on the same structures for 1099 steps of smaller fragments without spin. Its barriers differed from our DFT code's by a mean 0.004 eV (0.6% of their mean size), and by at most 0.03."], "outcome": "The top is a saddle that was converged on DFT's forces, with a negative curvature along its mode. DFT relaxations from its two sides gave the structures before and after it. Those could stop at 0.05 eV/Å, so either may be a shelf and no true minimum. The saddle's mode hardly changes the reacting Sc–N distance, so it's mainly another motion, such as a turn, a slide or an approach to the slab.", "top_above_the_reactants_eV": {"rev-vdW-DF2": 0.98, "r²SCAN+rVV10": 1.04, "optB88-vdW": 0.96, "RPBE": 1.08, "range": "0.12 eV, 12% of their mean size (0.08 eV without RPBE)"}, "reaction_energy_eV": {"rev-vdW-DF2": 0.44, "r²SCAN+rVV10": 0.44, "optB88-vdW": 0.45, "RPBE": 0.53, "range": "0.09 eV, 19% of their mean size (0.01 eV without RPBE)", "signs": "agree"}, "rates": {"about": "By transition-state theory, at kT/h over the highest in free energy of the top and the two sides, with no tunnelling, diffusion or count of equivalent paths. Where two fragments meet, a constant is per site, and is to be multiplied by both coverages. The adsorbate's atoms vibrate harmonically on a rigid slab, with imaginary modes and those under 50 cm⁻¹ raised to that, which understates the entropy of what is loosely bound.", "°C": [200, 300, 400], "forward": {"rev-vdW-DF2_zero_point_change_to_the_top_eV": -0.03, "rev-vdW-DF2_prefactor_over_the_top_at_300_°C_per_s": "2.1e+12", "log10_rate_constant_per_s": {"rev-vdW-DF2": [2.2, 4.0, 5.3], "r²SCAN+rVV10": [1.6, 3.5, 4.8], "optB88-vdW": [2.4, 4.2, 5.4], "RPBE": [1.2, 3.1, 4.5], "range": [1.2, 1.1, 0.9], "range_without_RPBE": [0.8, 0.7, 0.6]}}, "backward": {"rev-vdW-DF2_zero_point_change_to_the_top_eV": -0.04, "rev-vdW-DF2_prefactor_over_the_top_at_300_°C_per_s": "4.3e+12", "log10_rate_constant_per_s": {"rev-vdW-DF2": [7.3, 8.3, 9.0], "r²SCAN+rVV10": [6.6, 7.7, 8.4], "optB88-vdW": [7.6, 8.5, 9.1], "RPBE": [7.1, 8.1, 8.8], "range": [1.0, 0.8, 0.7], "range_without_RPBE": [1.0, 0.8, 0.7]}}}, "in_rev-vdW-DF2": {"apart": {"Sc(CH3NCH2)*": "Sc to 3 Al and 1 Sc; C to 1 Al and 1 Sc; N to 1 Sc", "Sc*": "Sc to 3 Al", "CH3NCH2*": "C to 1 Al and 1 Sc; N to 1 Al and 1 Sc"}, "along_the_path": {"before": {"eV_against_the_top_on_the_structures_mesh": -0.58, "parting_Sc1–N5_Å": 2.0, "bonded": "Sc to 3 Al; C to 1 Al and 1 Sc; H to 1 Sc"}, "top": {"eV_against_the_top_on_the_structures_mesh": 0.0, "parting_Sc1–N5_Å": 2.21, "bonded": "Sc to 3 Al and 1 Sc; C to 1 Al and 1 Sc; N to 1 Al and 1 Sc"}, "after": {"eV_against_the_top_on_the_structures_mesh": -0.29, "parting_Sc1–N5_Å": 4.06, "bonded": "Sc to 3 Al; C to 1 Al and 1 Sc; N to 1 Al and 1 Sc"}}, "at_the_top": {"bonds_to_the_slab_Å": {"Sc1–Al(s)": [2.53, 3.2, 3.25], "Sc1–Sc(s)": [3.24], "C2–Al(s)": [2.21], "C2–Sc(s)": [2.39], "N5–Al(s)": [2.03], "N5–Sc(s)": [2.69]}, "own_bonds_Å": {"C2–H3": 1.12, "C2–H4": 1.11, "Sc1–N5": 2.21, "C2–N5": 1.49, "Sc1–C6": 2.64, "N5–C6": 1.48, "C6–H7": 1.12, "C6–H8": 1.11, "C6–H9": 1.1}, "bader_charge_e": -0.47, "bader_charges_e": {"Sc1": 1.06, "C2": -0.39, "H3": -0.03, "H4": 0.02, "N5": -1.37, "C6": 0.25, "H7": -0.05, "H8": -0.0, "H9": 0.04}, "work_function_eV": {"clean": 4.43, "with_it": 3.31}, "d_band_centre_of_the_bonded_atoms_when_clean_eV": 1.95, "largest_move_of_a_slab_atom_Å": 0.58, "wavenumbers_cm-1": "34i 102 118 168 176 191 229 246 294 353 455 523 827 991 1053 1072 1124 1176 1376 1383 1399 1460 2730 2779 2893 2920 2933", "structure_Å": "Sc1 0.00 0.00 1.93; C2 -2.77 -1.87 1.71; H3 -2.08 -2.67 2.07; H4 -3.65 -1.94 2.37; N5 -2.15 -0.52 1.81; C6 -2.35 0.10 3.13; H7 -1.75 1.04 3.23; H8 -2.10 -0.58 3.96; H9 -3.39 0.44 3.26; Sc(s) -1.28 -2.16 -0.13; Al(s) 1.61 -2.15 0.18; Al(s) 0.17 0.39 -0.57; Al(s) -2.66 0.48 0.13; Al(s) -4.13 -2.23 0.01"}}, "run_times": ["a search for a fragment's poses with the learned potential PET-MAD (73 atoms): 409 s on 16 vCPUs (AMD EPYC).", "a search for a step's saddles with the learned potential PET-MAD (73 atoms): 2,126 s on 16 vCPUs (AMD EPYC).", "rev-vdW-DF2 search for a saddle and its ends in our DFT code, with the learned potential PET-MAD choosing the steps, 2 runs (73 atoms): 251 to 431 s each on 16 vCPUs (AMD EPYC).", "rev-vdW-DF2 relaxation of a slab in our DFT code (64 atoms): 17 s on 16 vCPUs (AMD EPYC).", "rev-vdW-DF2 single point on a slab in our DFT code, with a search for lower electronic states, 3 runs (64 to 73 atoms): 14 to 124 s each on 16 vCPUs (AMD EPYC).", "r²SCAN+rVV10 single point on a slab in our DFT code, with a search for lower electronic states, 2 runs (64 to 73 atoms): 59 to 92 s each on 16 vCPUs (AMD EPYC).", "optB88-vdW single point on a slab in our DFT code, with a search for lower electronic states, 2 runs (64 to 73 atoms): 23 to 42 s each on 16 vCPUs (AMD EPYC).", "RPBE single point on a slab in our DFT code, with a search for lower electronic states, 2 runs (64 to 73 atoms): 12 to 26 s each on 16 vCPUs (AMD EPYC).", "searches for saddles and their ends with a learned potential, and not DFT (73 atoms): 39 s on one shared H100.", "rev-vdW-DF2 force constants of an adsorbate by finite differences in our DFT code, 2 runs (73 atoms): 185 to 245 s each on 16 vCPUs (AMD EPYC)."]}